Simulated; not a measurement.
{"formula": "AgAu2AlTe4", "space_group": "I-42m", "property": "Bader charges", "method": {"name": "r²SCAN+rVV10, with Bader's analysis of the density", "program": "our DFT code", "known_error": "In our tests on over 100 crystals, our DFT code's and VASP's mean charges of an element differed by 0.01 e in the median, and by about 0.3 e at most, in perchlorates, where our DFT code's match a calculation with all the electrons."}, "notes": ["A Bader charge is not an oxidation state: in a salt it's usually smaller, and in an alloy it also counts how the atoms share the space.", "Our own script averages the atoms' charges, and gives any maximum of the density on a bond between two like atoms of a non-metal or metalloid to those atoms.", "Electrons between the atoms, as in an electride, count as an atom's unless the density has a maximum there.", "The values leave out spin–orbit coupling."], "structure": {"cell": {"a": 6.174, "c": 12.52}, "sites": [["Ag", "2a", 0, 0, 0], ["Au", "4d", 0, 0.5, 0.25], ["Al", "2b", 0, 0, 0.5], ["Te", "8i", 0.2433, 0.2433, 0.376]], "relaxed_in": "r²SCAN+rVV10", "starting_structure": "a calculated one from the Alexandria database"}, "values": {"mean_charges_e": {"Ag": 0.12, "Au": -0.24, "Al": 1.93, "Te": -0.39}, "mean_basin_volumes_Å3": {"Ag": 24.2, "Au": 28.3, "Al": 9.1, "Te": 37.2}}, "ground_state": {"method": "r²SCAN+rVV10", "program": "our DFT code", "energy_above_hull_meV_per_atom": 117, "magnetic_order": "none"}, "run_times": {"this_property": ["Our DFT code, r²SCAN+rVV10 single point with Bader charges (8 atoms, 392 k-points): 45 s on 4 vCPUs (AMD EPYC)."]}}